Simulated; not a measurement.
{"formula": "CuAuBi", "space_group": "P-3m1", "property": "optical response and colour of a metal", "method": {"name": "r²SCAN+rVV10", "program": "dft", "known_error": "In our tests on 21 metals, its reflectance near 633 nm missed the measured one by 4 percentage points in the median, but by 19 to 28 in copper, TiN and AuAl₂, and in an earlier test by 38 in VN."}, "notes": ["The spectrum is that of independent particles, without local fields or spin–orbit coupling. The free electrons' damping isn't calculated, but taken as 0.1 eV. The transitions between bands are smeared by 0.1 eV, and their lifetimes, which would smooth peaks and dips, are left out.", "A reflectance is a flat surface's at normal incidence, and the colour is that of its mirror reflection in daylight. They and ε are means over polarisations. The film is free-standing and has that mean ε, and the sunlight is AM1.5G. The sphere is far smaller than the wavelength, and a value for a range is a mean over photon energy.", "The lowest plasmon is taken as the first energy at which ε₁ rises through zero with an ε₂ under 2, or under 5 if that zero is sharp. The strongest peak of energy loss can lie far higher. Over 8 eV ε₁ often grazes zero, so the plasmon can be many eV wide, and another zero could have counted. Its energy hasn't been tested against measurement."], "structure": {"cell": {"a": 4.09, "c": 8.537}, "sites": [["Cu", "2d", "1/3", "2/3", 0.0161], ["Au", "2c", 0, 0, 0.1651], ["Bi", "2d", "1/3", "2/3", 0.6495]], "relaxed_in": "r²SCAN+rVV10", "starting_structure": "a calculated one from the Alexandria database"}, "values": {"unscreened_plasma_energy_of_free_electrons_eV": 6.31, "least_unscreened_plasma_energy_over_polarisations_eV": 5.73, "polarisation_of_plasmon_and_onset": "across c", "lowest_plasmon_eV": 10.5, "interband_onset_eV": null, "reflectance_percent": {"450 nm": 66, "550 nm": 71, "633 nm": 75, "650 nm": 75}, "permittivity_at_633_nm": {"ε1": -20, "ε2": 22}, "interband_ε2": {"0.5 eV": 61, "0.75 eV": 57, "1 eV": 55, "1.25 eV": 37, "1.5 eV": 34, "2 eV": 20, "3 eV": 10, "5 eV": 4.5}, "plasmonic_quality_−ε1/ε2_at_633_nm": 0.92, "colour_CIELAB": {"L*": 88, "a*": 2, "b*": 4, "C*": 5}, "sunlight_absorbed_by_an_opaque_piece_percent": 27, "daylight_through_a_10_nm_film_percent": 21, "width_of_hyperbolic_range_eV": 0.0, "absorption_of_a_small_sphere_in_water_um2_per_um3": {"400 to 700 nm": 15, "700 to 1350 nm": 3.0}, "mean_interband_ε2_from_800_to_2500_nm": 48}, "ground_state": {"method": "r²SCAN+rVV10", "program": "dft", "energy_above_hull_meV_per_atom": 84, "magnetic_order": "none"}, "notes_on_the_results": {"notes": ["The free electrons' plasma energy is 6.31 eV (6.6 across c and 5.7 along c). The plasmon is given for light polarised across c, where the crystal conducts best. With the transitions between bands, the lowest plasmon lies at 10.50 eV, where that polarisation's ε₁ rises through zero and ε₂, with the free electrons' part, is 1.7.", "For light polarised across c, the ε₂ of the transitions between bands is already over 1 at 0.3 eV, the lowest energy that is looked at, so no onset is given. A clear window, in which it stays under 1 just above the plasmon, is looked for only where the plasmon lies under 5 eV.", "The absorption of a small sphere of it in water has no strong, clear peak between 0.5 and 5 eV, but rises to 109 μm² per μm³ by 5 eV. The sphere's plasmon needs ε₁ near −3.5 and a small ε₂.", "r²SCAN+rVV10 puts the filled d bands of Cu and Au too high, so any transitions from them begin too low, in a true metal by some tenths of an eV. Local fields would change ε most for light polarised perpendicular to its layers."]}, "run_times": {"this_property": ["r²SCAN+rVV10 single point with independent-particle optics (6 atoms, 540 k-points, 91 bands, k·p interpolation between the k-points): 47 s on 4 vCPUs (AMD EPYC)."]}}